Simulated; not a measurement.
{"formula": "Sc3Mg3PtAu2", "space_group": "P-62m", "property": "orbital make-up of the electronic states", "method": {"name": "r²SCAN, with Löwdin's projections of the states", "program": "our DFT code", "known_error": "In our tests on 61 crystals, our DFT code and VASP agreed within 0.05 eV on a centre and 1 point on a share nine times in ten, but another choice of orbitals often changes a share by 10 to 60% of itself, and typically moves a centre by 0.1 eV, or by 0.3 for an early metal's d and 0.7 for a metal's p."}, "notes": ["Our DFT code projects the states on free atoms' orbitals, made orthogonal by Löwdin's method, and our own script averages over energy, so counts and shares are approximate.", "A shell's centre is the mean energy of the middle 80% of its filled states, over all its element's atoms, and its marks are the means around their 10% and 90% points. Its count includes its share of the bonds, so a formally empty shell has one too.", "Energies are from the Fermi level, and states are counted down to −12 eV, or −17 for Sc 3d. A shell may have gaps between its marks, so its centre is a mean and needn't be a level. Weight in a distant band can pull a mark far out, and the centre too.", "Densities of states are of both spins, and are converged to about 5%, except beside narrow peaks and in dips. Those at the Fermi level are averaged over about 0.1 eV, so beside a steep edge they take in its tail.", "The rest of the states lies in shells that aren't named, such as most elements' outer s, or in no orbital, as between the atoms. Most metals' empty p shells aren't projected on, so their neighbours' counts and shares take in part of that weight.", "The d shell of Sc is wide enough to take in part of the neighbours' states, so its weight in the filled states and at the Fermi level can be too high.", "These states are calculated without spin–orbit coupling, which would split Au 5d and Pt 5d."], "values": {"filled_shells": {"Sc 3d": {"electrons_per_atom": 1.9, "centre_eV": -1.86, "lower_mark_eV": -5.3, "upper_mark_eV": -0.1}, "Pt 5d": {"electrons_per_atom": 9.3, "centre_eV": -3.72, "lower_mark_eV": -4.3, "upper_mark_eV": -3.0}, "Au 5d": {"electrons_per_atom": 9.7, "centre_eV": -5.3, "lower_mark_eV": -5.7, "upper_mark_eV": -4.7}}, "states_at_the_fermi_level_per_eV_per_atom": 0.77, "mean_states_per_eV_per_atom_in_ranges_from_the_fermi_level": {"−1.5 to 0 eV": 0.49, "−0.3 to 0 eV": 0.77, "0 to 0.3 eV": 0.97, "0 to 1.5 eV": 0.83}, "shares_at_the_fermi_level_percent": {"Sc 3d": 61, "Au 5d": 2, "Pt 5d": 2, "the rest": 35}, "states_at_the_fermi_level_per_eV_per_atom_of_its_element": {"Sc 3d": 1.42, "Pt 5d": 0.12, "Au 5d": 0.063}}, "structure": {"cell": {"a": 7.075, "c": 4.101}, "sites": [["Sc", "3f", 0.4027, 0, 0], ["Mg", "3g", 0.753, 0, 0.5], ["Pt", "1a", 0, 0, 0], ["Au", "2d", "1/3", "2/3", 0.5]], "relaxed_in": "r²SCAN", "starting_structure": "a calculated one from the Open Quantum Materials Database"}, "ground_state": {"method": "r²SCAN", "program": "our DFT code", "energy_above_hull_meV_per_atom": 22, "magnetic_order": "none"}, "notes_on_the_results": {"notes": ["Within 1.5 eV of the Fermi level the density of states, per eV and atom and averaged over about 0.1 eV, is highest (1.53) at +1.40 eV. Within 1.5 eV of the Fermi level it is lowest (0.27) at −1.25 eV."]}, "run_times": {"this_property": ["Our DFT code, r²SCAN single point with density of states (9 atoms, 324 k-points, 1,936-point k-mesh for the density of states): 23 s on 16 vCPUs (AMD EPYC)."]}}